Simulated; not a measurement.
{"formula": "Mn9Te8", "space_group": "P1", "property": "band gap", "method": {"name": "HSE06, without phonons or spin–orbit coupling, but for the values that name the coupling", "program": "dft", "known_error": "In our tests on eight chalcogenides of divalent manganese, HSE06 missed the measured gap by 0.3 eV on average, and was about 1 eV too narrow in the one oxide."}, "notes": ["Whether the gap is direct is judged in the zone of the magnetic cell, which is twice as large as the crystal's primitive cell and folds its bands.", "HSE06 can hold up moments and open a false gap in a compound that is really a metal, as many with one d electron or a mixed valence are.", "That is with the moments along c, and is only an estimate, since a magnet's band edges may be other states in the two methods.", "The remaining notes are on the crystal's structure and ground state.", "r²SCAN+rVV10 can choose the wrong magnetic order, or give one to a crystal that really has none."], "caution": "The crystal's structure or ground state is in some doubt; see the notes after the results.", "structure": {"cell": {"a": 7.344, "b": 7.672, "c": 8.033, "alpha": 74.57, "beta": 73.95, "gamma": 87.57}, "sites": [["Mn", "1a", 0, 0, 0], ["Mn", "1a", -0.0071, 0.9965, 0.5018], ["Mn", "1a", 0.3988, 0.8366, 0.192], ["Mn", "1a", 0.6258, 0.2386, 0.0357], ["Mn", "1a", 0.6326, 0.2327, 0.5319], ["Mn", "1a", 0.6766, 0.9033, 0.8108], ["Mn", "1a", 0.6655, 0.9027, 0.4218], ["Mn", "1a", 0.7631, 0.6067, 0.1466], ["Mn", "1a", 0.7702, 0.6025, 0.6658], ["Te", "1a", 0.027, 0.7352, 0.8135], ["Te", "1a", 0.0206, 0.7267, 0.31], ["Te", "1a", 0.3772, 0.1127, 0.8798], ["Te", "1a", 0.3714, 0.1104, 0.3775], ["Te", "1a", 0.4776, 0.5775, 0.9802], ["Te", "1a", 0.4902, 0.575, 0.484], ["Te", "1a", 0.9114, 0.2618, 0.7091], ["Te", "1a", 0.9099, 0.2607, 0.2037]], "relaxed_in": "r²SCAN+rVV10", "starting_structure": "a guess, made by putting other elements into another crystal's structure, and relaxing or resizing it with learned potentials"}, "values": {"band_gap_eV": 0.36, "gap_type": "indirect", "least_direct_gap_eV": 0.4, "band_gap_with_spin_orbit_eV": 0.33}, "ground_state": {"method": "r²SCAN+rVV10", "program": "dft", "energy_above_hull_meV_per_atom": 120, "band_gap_eV": 0.15, "band_gap_with_spin_orbit_eV": 0.13, "magnetic_order": "antiferromagnetic"}, "notes_on_the_results": {"notes": ["The gap with spin–orbit coupling is HSE06's, less the 0.03 eV that the coupling takes from the gap in r²SCAN+rVV10 on this structure.", "The coupling changes the ground state's gap by at most a third, and on average narrows its direct gaps by under a third of the least one, so the bands are taken not to be inverted by it.", "The remaining notes are on the crystal's structure and ground state.", "The crystal's relaxation moved far from the starting structure.", "The ground state's band edges weren't searched for again with spin–orbit coupling, so its gap with that may be too wide.", "Calculated moments can open a gap as narrow as this crystal's in one that is really a metal, as r²SCAN's do in TaSe₂, though a real gap may also be wider."]}, "run_times": {"this_property": ["HSE06 single point with band energies, 3 runs (34 atoms, 8 k-points, spin-polarised): from 3.2 min (bands at 6 k-points) to 3.6 min (bands at 7 k-points) on 32 vCPUs (AMD EPYC), summing to 10 min.", "PBEsol+U single point, 2 runs (34 atoms, 4 k-points, spin-polarised): 19 to 21 s each on 4 vCPUs (AMD EPYC).", "PBEsol+U search for the lowest filling of the orbitals (34 atoms, 4 k-points, spin-polarised, light settings): 57 s on 4 vCPUs (AMD EPYC).", "Together these used 5.6 vCPU-hours."]}}